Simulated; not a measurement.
{"formula": "RbCON4H", "space_group": "P-1", "property": "surface energy and band edges", "of": {"face": "(0 1 0)", "termination": "Rb, with O at 0.95 Å beneath it as cut"}, "method": {"name": "r²SCAN on a slab, with HSE06 for the band edges that are marked so", "program": "dft", "known_error": "In our tests on ten faces, ionisation energies were on average 0.4 eV off in HSE06 and 0.8 in r²SCAN, and up to 1.1 and 1.7 too low (MgO), and seven faces' affinities 0.3 and 0.4 eV off on average, and up to 0.9 and 1.2; the surface energy is untested."}, "notes": ["The cut breaks 11.5 Rb–N (3.12 to 3.23 Å) and 5.8 Rb–O (2.86 Å) bonds per nm², for the two new faces together.", "The slab is bare and stoichiometric. A learned potential (PET-OMat) chose its cut and starting positions, from which r²SCAN relaxed it, with its middle held. A reconstruction may have been missed.", "The remaining notes are on the crystal's structure and ground state.", "The gap in r²SCAN is typically 20 to 30% too narrow, by our tests."], "caution": "Some of these results are doubtful; see the notes after them.", "structure": {"cell": {"a": 4.915, "b": 7.229, "c": 7.417, "alpha": 64.48, "beta": 72.08, "gamma": 89.65}, "sites": [["Rb", "2i", 0.1151, 0.4226, 0.2714], ["C", "2i", 0.3817, 0.9154, 0.7825], ["O", "2i", 0.3362, 0.7252, 0.8359], ["N", "2i", 0.1853, 0.0505, 0.7544], ["N", "2i", 0.3093, 0.2421, 0.6971], ["N", "2i", 0.37, 0.9677, 0.2603], ["N", "2i", 0.4257, 0.7722, 0.3104], ["H", "2i", -0.0289, 0.0243, 0.7644]], "relaxed_in": "r²SCAN", "starting_structure": "a measured one from the Crystallography Open Database", "slab": {"atoms": 48, "thickness_A": 19.4, "surface_cell": {"a": 4.92, "b": 7.53, "gamma": 69.5}}}, "values": {"surface_energy_J_per_m2": 0.25, "ionisation_energy_eV": 4.42, "electron_affinity_eV": 0.26, "ionisation_energy_hse06_eV": 4.97, "electron_affinity_hse06_eV": -0.23, "tensile_surface_stress_averaged_over_directions_N_per_m": -0.1, "outer_atoms_move_out_from_slab_middle_A": {"Rb": -0.23}}, "ground_state": {"method": "r²SCAN", "program": "dft", "energy_above_hull_meV_per_atom": 208, "magnetic_order": "none"}, "notes_on_the_results": {"notes": ["Relaxing moves N atoms by up to 1.2 Å, so the values are of a face that has rearranged, and may no longer end as it was cut."]}, "run_times": {"this_property": ["The learned potential PET-OMat, first guess at the structure, which DFT may not use (16 atoms): 12 s on 4 vCPUs (Intel Xeon).", "The learned potential PET-OMat, screening and relaxations of candidate slabs, 3 runs (at most 128 atoms): from 2.9 min (1 face) to 10 min (14 faces) on 16 vCPUs (AMD EPYC), summing to 16 min.", "r²SCAN relaxation in a fixed cell, 8 runs (12 k-points, cell with vacuum): from 13 s (48 atoms, 2 steps) to 26 s (32 atoms, 20 steps) on 16 vCPUs, summing to 2.4 min.", "r²SCAN single point, 8 runs (15 k-points, cell with vacuum): from 9 s (32 atoms) to 28 s (48 atoms) on 16 vCPUs, summing to 2.0 min.", "r²SCAN single point, 7 runs: from 16 s to 44 s (both of those: 32 atoms, 6 k-points, cell with vacuum) on 4 vCPUs, summing to 3.2 min.", "r²SCAN single point with band energies, 4 runs (48 atoms, 15 k-points, bands at 29 k-points, cell with vacuum): 22 to 34 s each on 16 vCPUs (AMD EPYC), summing to 1.8 min.", "r²SCAN single point with band energies, 2 runs (16 atoms, bands at 1 k-point): 15 s (36 k-points) and 30 s (45 k-points) on 4 vCPUs (Intel Xeon).", "HSE06 single point with band energies (16 atoms, 36 k-points, bands at 3 k-points): 11 s on 16 vCPUs (AMD EPYC).", "HSE06 single point, 4 runs (32 atoms, 6 k-points, cell with vacuum): 21 to 26 s each on 16 vCPUs, summing to 93 s.", "Together these used 6.7 vCPU-hours.", "These runs were for 4 cuts of its faces together."]}}